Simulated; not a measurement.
{"formula": "Hf5Te8", "space_group": "C2/m", "property": "band gap", "method": {"name": "HSE06, without phonons or spin–orbit coupling, but for the values that name the coupling", "program": "dft", "known_error": "In our tests HSE06 closed several narrow gaps, of up to 0.3 eV, and an optical one of 0.75 eV. A zero can also be false where the real crystal has a lower symmetry."}, "notes": ["The calculation keeps the crystal's symmetry, so it could miss a gap that needs orbitals or charges to order, or atoms to pair."], "values": {"band_gap_eV": 0.0, "band_gap_with_spin_orbit_eV": 0.0}, "structure": {"cell": {"a": 13.221, "b": 8.03, "c": 9.539, "beta": 133.43}, "sites": [["Hf", "2a", 0, 0, 0], ["Hf", "4h", 0, 0.2717, 0.5], ["Hf", "4i", 0.2521, 0, 0.0163], ["Te", "4i", 0.0444, 0, 0.3404], ["Te", "4i", 0.4496, 0, 0.6712], ["Te", "8j", 0.2039, 0.2605, 0.1727]], "relaxed_in": "r²SCAN+rVV10", "starting_structure": "a guess, made by putting other elements into another crystal's structure, and relaxing or resizing it with learned potentials"}, "ground_state": {"method": "r²SCAN+rVV10", "program": "dft", "energy_above_hull_meV_per_atom": 0, "band_gap_eV": 0.0, "band_gap_with_spin_orbit_eV": 0.0, "magnetic_order": "none"}, "notes_on_the_results": {"notes": ["When HSE06 is made self-consistent with spin–orbit coupling, there is still no gap."]}, "run_times": {"this_property": ["HSE06 single point with band energies (13 atoms, 45 k-points, bands at 7 k-points): 7.7 min on 16 vCPUs (AMD EPYC).", "r²SCAN+SOC single point with band energies (13 atoms, 72 k-points, with a search for the band edges over many further k-points): 49 s on 16 vCPUs (AMD EPYC).", "HSE06+SOC single point with band energies (13 atoms, 45 k-points, bands at 3 k-points): 68 min on 16 vCPUs (AMD EPYC).", "r²SCAN single point (13 atoms, 3×3×3 k-mesh): 15 s on 4 vCPUs (AMD EPYC).", "r²SCAN single point (13 atoms, 240 k-points): 17 s on 16 vCPUs (AMD EPYC).", "r²SCAN single point with band energies (13 atoms, 5×5×5 k-mesh, bands at 185 k-points): 29 s on 16 vCPUs (AMD EPYC).", "Together these used 21 vCPU-hours."]}}